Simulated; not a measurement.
{"formula": "Pd4Pt3Zn", "space_group": "C2/m", "property": "orbital make-up of the electronic states", "method": {"name": "r²SCAN, with Löwdin's projections of the states", "program": "our DFT code", "known_error": "In our tests on 61 crystals, our DFT code and VASP agreed within 0.05 eV on a centre and 1 point on a share nine times in ten, but another choice of orbitals often changes a share by 10 to 60% of itself, and typically moves a centre by 0.1 eV, or by 0.3 for an early metal's d and 0.7 for a metal's p."}, "notes": ["Our DFT code projects the states on free atoms' orbitals, made orthogonal by Löwdin's method, and our own script averages over energy, so counts and shares are approximate.", "A shell's centre is the mean energy of the middle 80% of its filled states, over all its element's atoms, and its marks are the means around their 10% and 90% points. Its count includes its share of the bonds, so a formally empty shell has one too.", "In our tests against measurement (in arXiv:1505.05245 and arXiv:2007.11150), r²SCAN put the d states of Zn and Cd 1.6 to 3.2 eV too high.", "Energies are from the Fermi level, and states are counted down to −12 eV, or −17 for Zn 3d. A shell may have gaps between its marks, so its centre is a mean and needn't be a level. Weight in a distant band can pull a mark far out, and the centre too.", "Densities of states are of both spins, and are converged to about 5%, except beside narrow peaks and in dips. Those at the Fermi level are averaged over about 0.1 eV, so beside a steep edge they take in its tail.", "The rest of the states lies in shells that aren't named, such as most elements' outer s, or in no orbital, as between the atoms. Most metals' empty p shells aren't projected on, so their neighbours' counts and shares take in part of that weight.", "These states are calculated without spin–orbit coupling, which would split Pt 5d."], "caution": "The crystal's structure or ground state is in some doubt; see the notes after the results.", "structure": {"cell": {"a": 8.691, "b": 3.913, "c": 7.866, "beta": 117.26}, "sites": [["Pd", "4i", 0.246, 0, 0.8693], ["Pd", "4i", 0.2534, 0, 0.3788], ["Pt", "2a", 0, 0, 0], ["Pt", "4i", 0.4995, 0, 0.7488], ["Zn", "2c", 0, 0, 0.5]], "relaxed_in": "r²SCAN", "starting_structure": "a calculated one from the Alexandria database"}, "values": {"filled_shells": {"Pd 4d": {"electrons_per_atom": 9.3, "centre_eV": -2.78, "lower_mark_eV": -5.1, "upper_mark_eV": -0.6}, "Pt 5d": {"electrons_per_atom": 9.0, "centre_eV": -3.01, "lower_mark_eV": -5.3, "upper_mark_eV": -0.5}, "Zn 3d": {"electrons_per_atom": 10.0, "centre_eV": -7.06, "lower_mark_eV": -7.2, "upper_mark_eV": -6.2}}, "states_at_the_fermi_level_per_eV_per_atom": 1.33, "mean_states_per_eV_per_atom_in_ranges_from_the_fermi_level": {"−1.5 to 0 eV": 1.42, "−0.3 to 0 eV": 1.64, "0 to 0.3 eV": 0.93, "0 to 1.5 eV": 0.43}, "shares_at_the_fermi_level_percent": {"Pd 4d": 48, "Pt 5d": 46, "the rest": 6}, "states_at_the_fermi_level_per_eV_per_atom_of_its_element": {"Pd 4d": 1.27, "Pt 5d": 1.62, "Zn 3d": 0.015}}, "ground_state": {"method": "r²SCAN", "program": "our DFT code", "energy_above_hull_meV_per_atom": 32, "magnetic_order": "ferromagnetic", "kind_of_order_is_decided_in_this_method": false}, "notes_on_the_results": {"notes": ["Within 1.5 eV of the Fermi level the density of states, per eV and atom and averaged over about 0.1 eV, is highest (1.76) at −0.25 eV. Within 1.5 eV of the Fermi level it is lowest (0.26) at the upper end of that range.", "The remaining notes are on the crystal's structure and ground state.", "The magnetic order is undecided, since the lowest states are too close to rank with confidence. DFT often gives a metal weak moments that the real one lacks, so this one's may not be real.", "The moments vanish in a run with spin–orbit coupling, so the magnetic order that is given may exist only without it."]}, "run_times": {"this_property": ["Our DFT code, r²SCAN single point with density of states (8 atoms, 10×10×10 k-mesh, 19×19×19 k-mesh for the density of states, spin-polarised): 3.1 min on 16 vCPUs (AMD EPYC)."]}}